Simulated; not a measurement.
{"formula": "SrAg2AlSe4", "space_group": "I222", "property": "electric field gradients and quadrupole couplings", "method": {"name": "r²SCAN+rVV10", "program": "dft", "known_error": "In our tests on 74 crystals, 83 quadrupole couplings of various elements lay typically 10% from the measured ones, and within 25% four times in five, though small ones can be far off."}, "notes": ["The gradients are for atoms at rest. Vzz is the tensor's principal value of largest size. A coupling is the size of eQVzz/h, for the isotope's tabulated quadrupole moment Q (Stone, IAEA, INDC(NDS)-0833, 2021)."], "caution": "Some of these results are doubtful; see the notes after them.", "values": {"sites": {"Ag": {"Vzz_1e21_V_per_m2": 8.0, "asymmetry": 0.78}, "Sr": {"Vzz_1e21_V_per_m2": -1.77, "asymmetry": 0.24, "isotope": "87Sr", "quadrupole_coupling_size_MHz": 13.1, "highest_NQR_line_MHz": 2.17}, "Al": {"Vzz_1e21_V_per_m2": 0.55, "asymmetry": 0.6, "Vzz_axis": "along c", "isotope": "27Al", "quadrupole_coupling_size_MHz": 1.93, "highest_NQR_line_MHz": 0.547}, "Se": {"Vzz_1e21_V_per_m2": -19.3, "asymmetry": 0.8}}}, "structure": {"cell": {"a": 7.033, "b": 7.08, "c": 7.778}, "sites": [["Ag", "4i", 0, 0, 0.3052], ["Sr", "2b", 0.5, 0, 0], ["Al", "2d", 0, 0.5, 0], ["Se", "8k", 0.1975, 0.2988, 0.169]], "relaxed_in": "r²SCAN+rVV10", "starting_structure": "a calculated one from the Alexandria database"}, "ground_state": {"method": "r²SCAN+rVV10", "program": "dft", "energy_above_hull_meV_per_atom": 27, "magnetic_order": "none"}, "notes_on_the_results": {"notes": ["By Löwdin's projections, Al's p orbital along the axis of Vzz holds 0.57 electrons, and the two across it 0.58 each on average. These counts move charge from anions to cations, so they compare only between sites with like neighbours, and to about 0.03 electron. In our tests an imbalance of under 0.2 electron followed the gradient poorly.", "At Ag, Sr and Se, a coarser mesh of k-points may change the gradient by up to a quarter, or by 0.04 × 10²¹ V/m² where it is small."]}, "run_times": {"this_property": ["r²SCAN+rVV10 single point with electric field gradients, 2 runs (8 atoms): 20 s (10×10×10 k-mesh) and 34 s (13×13×13 k-mesh) on 16 vCPUs (AMD EPYC).", "r²SCAN+rVV10 single point (8 atoms, 500 k-points): 17 s on 16 vCPUs (AMD EPYC).", "Together these used 19 vCPU-minutes."]}}